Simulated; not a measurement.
{"material": "Ca₂N on β-Ga₂O₃(010)", "family": "contacts to zinc oxide and gallium oxide", "design": {"semiconductor": "beta-Ga2O3", "face": "(010)", "contact": "Ca2N"}, "name": "Ca₂N on β-Ga₂O₃(010)", "semiconductor": "beta-Ga2O3", "semiconductor_face": "(010)", "contact": "Ca2N", "contact_structure": "relaxed from COD 2200084", "contact_space_group": "R-3m", "spin": "none, so any magnetic order is left out", "terminating_element": null, "segregated_element": null, "method": "Periodic cells of alternating semiconductor and contact, each with two interfaces and its own orientation of the contact, which takes the strain. The learned potential PET-MAD chose each cell's endings and arrangement. The DFT code then relaxed all but the semiconductor's middle in r²SCAN (PAW, 480 eV). A barrier joins r²SCAN's Fermi level to the bulk's HSE06 band edges through the electrostatic potential in that middle. It and the interface energy are means of the cell's two interfaces. The interface energy is against the bulk semiconductor and the strained contact, whose strain energy is the learned potential's, at the chemical potentials given, which are in the middle of any range that is left free, and against the pure element for any added atoms. That with no reservoir has each cell at the potentials that favour it least, of those that the two crystals allow. A relaxation has settled once its forces are under 0.12 eV/Å and the next step promises under 0.03 eV, or once they are under 0.35 eV/Å and two steps have gained under 0.03 eV.", "check_against_measurements": {"summary": "This method failed its comparison with measurements on such contacts. Against published electron barriers of 28 contacts on ZnO and β-Ga₂O₃, it was 0.57 eV off (root mean square), and 0.28 eV too low on average. The difference between two contacts was 0.75 eV off, which is worse than the 0.25 eV of predicting none, as it makes barriers vary with the metal far more than measured ones do. Compounds and interface energies are unchecked. That comparison came before the search was made to favour stoichiometric faces, and a rerun of most of its cases was still worse than predicting none. The calculated gaps of ZnO and β-Ga₂O₃ are only 2.50 and 4.19 eV, against a measured 3.35 (as quoted in Allen's thesis, University of Canterbury, 2008) and 4.88 (as quoted by Mock et al., Physical Review B 96, 245205, 2017), so hole barriers are probably too low. So these values are this method's, and aren't known to be a real contact's.", "properties": {}}, "notes": ["every interface is clean and at 0 K; the search lets the outer 3 to 4 Å of each crystal mix, which for a reactive metal can take up most or all of the contact, as that may be only 11 Å thick", "the search is short and can miss the lowest arrangement, and the barriers have no image lowering or band bending", "the k-mesh is shifted to leave out the zone's centre, so states at a band's very edge aren't sampled; a negative barrier means that the Fermi level lies in the band, and its size is rough", "in choosing the cells, any more or less O than a stoichiometric face has was priced at whichever end of the semiconductor's range of chemical potentials favours it least"], "caution": "Some of these results are doubtful; see the notes after them.", "electron_barrier_eV": -0.18, "hole_barrier_eV": 4.37, "hse06_band_gap_eV": 4.19, "interface_energy_J_per_m2": -2.28, "interface_energy_with_no_reservoir_J_per_m2": -0.35, "values_are": "means over the cells", "cells_without_a_result": 0, "barrier_standard_error_eV": 0.3, "barrier_standard_error_is": "from the difference between a cell's two interfaces", "chemical_potentials_against_the_elements_eV": {"Ga": -2.61, "O": -1.74, "Ca": -0.67, "N": -1.35}, "cells": [{"contact_face": "(0001)", "contact_strains_percent": [-5.3, -6.6], "area_angstrom2": 69.1, "formula": "Ca36Ga51N14O83", "electron_barrier_eV": -0.18, "hole_barrier_eV": 4.37, "interface_energy_J_per_m2": -2.28, "rough_electron_barriers_at_the_semiconductors_upper_and_lower_faces_from_the_field_in_its_middle_eV": [0.12, -0.48], "k_mesh": [6, 2, 1], "largest_force_eV_per_angstrom": 0.098, "relaxation_settled": true, "thickest_mixed_layer_angstrom": 2.2, "contact_atoms": 50, "contact_atoms_over_3.6_angstrom_from_the_semiconductors": 24, "structure_from_the_learned_potential": {"lattice_angstrom": [[5.808, 0.0, 0.0], [2.884, 11.902, 0.0], [0.079, -5.344, 35.807]], "species": ["Ca", "Ca", "Ca", "Ca", "Ca", "Ca", "Ca", "N", "N", "N", "N", "N", "N", "N", "Ca", "Ca", "Ca", "Ca", "Ca", "Ca", "Ca", "O", "O", "O", "O", "O", "Ga", "Ga", "Ga", "Ca", "Ga", "O", "O", "Ga", "Ga", "O", "O", "O", "O", "Ga", "O", "O", "Ga", "O", "O", "O", "O", "Ga", "Ga", "Ga", "Ga", "Ga", "Ga", "Ga", "O", "O", "O", "O", "O", "O", "Ga", "Ga", "Ga", "Ga", "O", "O", "O", "O", "O", "O", "Ga", "Ga", "Ga", "Ga", "O", "O", "O", "O", "O", "O", "Ga", "Ga", "Ga", "Ga", "O", "O", "O", "O", "O", "O", "Ga", "Ga", "Ga", "Ga", "O", "O", "O", "O", "O", "O", "Ga", "Ga", "Ga", "Ga", "O", "O", "O", "O", "O", "O", "Ga", "Ga", "Ga", "Ga", "O", "O", "O", "O", "O", "O", "Ga", "Ga", "Ga", "Ga", "O", "O", "O", "O", "O", "O", "Ga", "Ga", "Ga", "Ga", "O", "O", "O", "O", "O", "O", "O", "O", "Ga", "Ga", "Ga", "Ga", "O", "O", "O", "O", "O", "O", "O", "O", "Ca", "Ca", "Ca", "Ca", "Ca", "Ca", "Ca", "O", "O", "Ca", "Ca", "Ca", "Ca", "Ca", "Ca", "Ca", "N", "N", "N", "N", "N", "N", "N", "Ca", "Ca", "Ca", "Ca", "Ca", "Ca", "Ca"], "cartesian_positions_angstrom": [[4.498, 4.074, -15.993], [1.558, 5.876, -15.972], [4.54, 7.653, -15.89], [1.651, 2.396, -15.82], [4.527, 0.691, -15.684], [4.586, 10.946, -15.663], [7.451, 9.288, -15.673], [3.549, 5.854, -14.946], [6.438, 4.153, -14.714], [3.58, 2.463, -14.56], [6.448, 7.532, -14.555], [0.688, 0.721, -14.521], [3.606, 9.238, -14.465], [6.499, 10.946, -14.362], [5.35, 5.813, -13.494], [2.576, 4.201, -13.331], [5.554, 2.463, -13.318], [2.608, 7.505, -13.283], [2.725, 10.953, -13.069], [5.538, 9.282, -13.051], [2.59, 0.767, -12.99], [1.541, 2.596, -12.033], [3.663, 5.879, -11.857], [7.372, 8.826, -11.597], [4.555, 11.018, -11.336], [4.72, 0.035, -10.954], [7.44, 10.206, -10.45], [4.287, 6.504, -10.284], [1.73, 2.806, -10.299], [7.015, 7.393, -9.797], [4.809, 11.562, -9.602], [2.793, 1.353, -9.587], [5.709, 5.591, -9.429], [4.604, 1.02, -9.362], [4.438, 8.786, -9.297], [5.971, 10.0, -9.17], [6.082, 2.091, -9.188], [2.848, 9.789, -9.09], [2.882, 6.145, -9.0], [2.835, 4.266, -8.893], [4.35, 11.885, -7.757], [4.425, 0.064, -7.74], [5.716, 4.87, -7.707], [4.13, 3.934, -7.58], [4.455, 8.065, -7.536], [7.145, 8.042, -7.555], [1.503, 3.87, -7.5], [7.352, 10.023, -7.524], [1.248, 1.865, -7.495], [2.915, 7.125, -7.374], [4.354, 10.885, -6.148], [4.311, 1.007, -6.121], [2.965, 4.021, -5.995], [5.742, 7.846, -6.066], [2.758, 9.982, -6.077], [5.888, 1.948, -6.051], [5.946, 9.899, -6.122], [2.728, 2.012, -6.142], [2.825, 5.946, -6.036], [5.785, 5.9, -6.161], [5.802, 4.873, -4.557], [2.89, 7.029, -4.557], [7.328, 10.013, -4.557], [1.364, 1.888, -4.557], [4.192, 3.996, -4.557], [4.5, 7.906, -4.557], [1.58, 3.888, -4.557], [7.111, 8.013, -4.557], [4.309, 0.045, -4.557], [4.382, 11.857, -4.557], [4.339, 10.824, -3.038], [4.352, 1.078, -3.038], [2.982, 4.062, -3.038], [5.709, 7.839, -3.038], [2.729, 9.947, -3.038], [5.962, 1.955, -3.038], [5.926, 9.839, -3.038], [2.766, 2.062, -3.038], [2.847, 5.996, -3.038], [5.844, 5.906, -3.038], [5.802, 4.873, -1.519], [2.89, 7.029, -1.519], [7.328, 10.013, -1.519], [1.364, 1.888, -1.519], [4.192, 3.996, -1.519], [4.5, 7.906, -1.519], [1.58, 3.888, -1.519], [7.111, 8.013, -1.519], [4.309, 0.045, -1.519], [4.382, 11.857, -1.519], [4.339, 10.824, 0.0], [4.352, 1.078, 0.0], [2.982, 4.062, 0.0], [5.709, 7.839, 0.0], [2.729, 9.947, 0.0], [5.962, 1.955, 0.0], [5.926, 9.839, 0.0], [2.766, 2.062, 0.0], [2.847, 5.996, 0.0], [5.844, 5.906, 0.0], [5.802, 4.873, 1.519], [2.89, 7.029, 1.519], [7.328, 10.013, 1.519], [1.364, 1.888, 1.519], [4.192, 3.996, 1.519], [4.5, 7.906, 1.519], [1.58, 3.888, 1.519], [7.111, 8.013, 1.519], [4.309, 0.045, 1.519], [4.382, 11.857, 1.519], [4.339, 10.824, 3.038], [4.352, 1.078, 3.038], [2.982, 4.062, 3.038], [5.709, 7.839, 3.038], [2.729, 9.947, 3.038], [5.962, 1.955, 3.038], [5.926, 9.839, 3.038], [2.766, 2.062, 3.038], [2.847, 5.996, 3.038], [5.844, 5.906, 3.038], [5.802, 4.873, 4.557], [2.89, 7.029, 4.557], [7.328, 10.013, 4.557], [1.364, 1.888, 4.557], [4.192, 3.996, 4.557], [4.5, 7.906, 4.557], [1.58, 3.888, 4.557], [7.111, 8.013, 4.557], [4.309, 0.045, 4.557], [4.382, 11.857, 4.557], [4.359, 10.917, 6.137], [4.317, 0.974, 6.141], [2.955, 4.043, 6.075], [5.754, 7.862, 6.076], [2.77, 10.02, 6.069], [5.895, 1.891, 6.061], [5.926, 9.892, 6.114], [2.76, 2.015, 6.115], [2.938, 5.974, 6.108], [5.768, 5.93, 6.106], [1.401, 3.846, 7.326], [7.302, 8.044, 7.327], [1.34, 1.876, 7.432], [7.329, 10.027, 7.456], [3.103, 7.114, 7.516], [5.628, 4.825, 7.54], [4.325, 11.828, 7.746], [4.266, 0.075, 7.757], [4.069, 3.878, 7.807], [4.669, 8.044, 7.789], [2.848, 6.556, 9.281], [5.944, 5.302, 9.328], [1.236, 2.034, 9.332], [7.591, 9.823, 9.321], [2.167, 4.318, 9.339], [6.704, 7.6, 9.411], [-0.081, -0.016, 9.543], [2.808, 0.243, 9.627], [3.873, 9.097, 9.809], [5.074, 2.959, 9.897], [4.385, 5.991, 10.68], [4.294, 10.952, 10.965], [4.372, 1.134, 10.981], [8.639, 8.952, 13.303], [5.769, 7.361, 13.553], [2.845, 5.67, 13.639], [5.706, 0.576, 12.955], [5.621, 10.732, 12.996], [5.791, 4.063, 13.523], [2.943, 2.379, 13.115], [7.654, 10.768, 14.292], [4.744, 9.104, 14.613], [7.685, 7.399, 14.849], [4.784, 2.278, 14.523], [1.886, 0.607, 14.257], [4.798, 5.691, 14.906], [7.709, 3.979, 14.802], [3.836, 7.471, 16.099], [6.747, 5.673, 16.181], [3.85, 3.867, 16.039], [9.568, 10.872, 15.65], [6.707, 9.224, 15.865], [6.747, 2.156, 15.766], [3.783, 0.536, 15.592]]}, "structure_relaxed_in_r2scan": {"lattice_angstrom": [[5.808, 0.0, 0.0], [2.884, 11.902, 0.0], [0.192, -5.314, 35.763]], "species": ["Ca", "Ca", "Ca", "Ca", "Ca", "Ca", "Ca", "N", "N", "N", "N", "N", "N", "N", "Ca", "Ca", "Ca", "Ca", "Ca", "Ca", "Ca", "O", "O", "O", "O", "O", "Ga", "Ga", "Ga", "Ca", "Ga", "O", "O", "Ga", "Ga", "O", "O", "O", "O", "Ga", "O", "O", "Ga", "O", "O", "O", "O", "Ga", "Ga", "Ga", "Ga", "Ga", "Ga", "Ga", "O", "O", "O", "O", "O", "O", "Ga", "Ga", "Ga", "Ga", "O", "O", "O", "O", "O", "O", "Ga", "Ga", "Ga", "Ga", "O", "O", "O", "O", "O", "O", "Ga", "Ga", "Ga", "Ga", "O", "O", "O", "O", "O", "O", "Ga", "Ga", "Ga", "Ga", "O", "O", "O", "O", "O", "O", "Ga", "Ga", "Ga", "Ga", "O", "O", "O", "O", "O", "O", "Ga", "Ga", "Ga", "Ga", "O", "O", "O", "O", "O", "O", "Ga", "Ga", "Ga", "Ga", "O", "O", "O", "O", "O", "O", "Ga", "Ga", "Ga", "Ga", "O", "O", "O", "O", "O", "O", "O", "O", "Ga", "Ga", "Ga", "Ga", "O", "O", "O", "O", "O", "O", "O", "O", "Ca", "Ca", "Ca", "Ca", "Ca", "Ca", "Ca", "O", "O", "Ca", "Ca", "Ca", "Ca", "Ca", "Ca", "Ca", "N", "N", "N", "N", "N", "N", "N", "Ca", "Ca", "Ca", "Ca", "Ca", "Ca", "Ca"], "cartesian_positions_angstrom": [[4.508, 4.09, -16.018], [1.569, 5.881, -16.008], [4.537, 7.655, -15.923], [1.658, 2.397, -15.831], [4.534, 0.707, -15.7], [4.577, 10.96, -15.694], [7.449, 9.301, -15.708], [3.547, 5.863, -14.941], [6.442, 4.166, -14.726], [3.586, 2.473, -14.562], [6.443, 7.54, -14.577], [0.694, 0.732, -14.515], [3.601, 9.244, -14.49], [6.497, 10.956, -14.386], [5.339, 5.824, -13.522], [2.575, 4.215, -13.38], [5.568, 2.479, -13.337], [2.598, 7.508, -13.332], [2.718, 10.958, -13.108], [5.547, 9.284, -13.108], [2.592, 0.773, -13.033], [1.562, 2.624, -12.03], [3.636, 5.891, -11.847], [7.382, 8.839, -11.618], [4.54, 10.977, -11.326], [4.704, 0.049, -10.973], [7.467, 10.218, -10.471], [4.349, 6.515, -10.322], [1.741, 2.768, -10.299], [7.08, 7.397, -9.867], [4.812, 11.55, -9.616], [2.794, 1.341, -9.553], [5.759, 5.62, -9.412], [4.62, 1.017, -9.376], [4.458, 8.782, -9.298], [5.985, 9.994, -9.164], [6.075, 2.133, -9.17], [2.825, 9.725, -9.086], [2.926, 6.147, -9.016], [2.827, 4.269, -8.916], [4.348, 11.877, -7.75], [4.437, 0.052, -7.739], [5.726, 4.886, -7.713], [4.127, 3.975, -7.589], [4.441, 8.065, -7.512], [7.135, 8.014, -7.547], [1.514, 3.897, -7.484], [7.355, 10.005, -7.543], [1.243, 1.861, -7.499], [2.911, 7.105, -7.396], [4.351, 10.875, -6.161], [4.313, 1.001, -6.139], [2.97, 4.023, -6.016], [5.74, 7.845, -6.09], [2.75, 9.98, -6.063], [5.892, 1.948, -6.037], [5.948, 9.886, -6.1], [2.732, 2.023, -6.122], [2.828, 5.949, -6.025], [5.783, 5.896, -6.141], [5.802, 4.873, -4.557], [2.89, 7.029, -4.557], [7.328, 10.013, -4.557], [1.364, 1.888, -4.557], [4.192, 3.996, -4.557], [4.5, 7.906, -4.557], [1.58, 3.888, -4.557], [7.111, 8.013, -4.557], [4.309, 0.045, -4.557], [4.382, 11.857, -4.557], [4.339, 10.824, -3.038], [4.352, 1.078, -3.038], [2.982, 4.062, -3.038], [5.709, 7.839, -3.038], [2.729, 9.947, -3.038], [5.962, 1.955, -3.038], [5.926, 9.839, -3.038], [2.766, 2.062, -3.038], [2.847, 5.996, -3.038], [5.844, 5.906, -3.038], [5.802, 4.873, -1.519], [2.89, 7.029, -1.519], [7.328, 10.013, -1.519], [1.364, 1.888, -1.519], [4.192, 3.996, -1.519], [4.5, 7.906, -1.519], [1.58, 3.888, -1.519], [7.111, 8.013, -1.519], [4.309, 0.045, -1.519], [4.382, 11.857, -1.519], [4.339, 10.824, 0.0], [4.352, 1.078, 0.0], [2.982, 4.062, 0.0], [5.709, 7.839, 0.0], [2.729, 9.947, 0.0], [5.962, 1.955, 0.0], [5.926, 9.839, 0.0], [2.766, 2.062, 0.0], [2.847, 5.996, 0.0], [5.844, 5.906, 0.0], [5.802, 4.873, 1.519], [2.89, 7.029, 1.519], [7.328, 10.013, 1.519], [1.364, 1.888, 1.519], [4.192, 3.996, 1.519], [4.5, 7.906, 1.519], [1.58, 3.888, 1.519], [7.111, 8.013, 1.519], [4.309, 0.045, 1.519], [4.382, 11.857, 1.519], [4.339, 10.824, 3.038], [4.352, 1.078, 3.038], [2.982, 4.062, 3.038], [5.709, 7.839, 3.038], [2.729, 9.947, 3.038], [5.962, 1.955, 3.038], [5.926, 9.839, 3.038], [2.766, 2.062, 3.038], [2.847, 5.996, 3.038], [5.844, 5.906, 3.038], [5.802, 4.873, 4.557], [2.89, 7.029, 4.557], [7.328, 10.013, 4.557], [1.364, 1.888, 4.557], [4.192, 3.996, 4.557], [4.5, 7.906, 4.557], [1.58, 3.888, 4.557], [7.111, 8.013, 4.557], [4.309, 0.045, 4.557], [4.382, 11.857, 4.557], [4.354, 10.908, 6.15], [4.31, 0.985, 6.15], [2.967, 4.042, 6.121], [5.726, 7.865, 6.12], [2.761, 10.018, 6.051], [5.894, 1.89, 6.036], [5.927, 9.897, 6.08], [2.746, 2.011, 6.082], [2.917, 5.975, 6.082], [5.763, 5.93, 6.084], [1.414, 3.857, 7.336], [7.251, 8.039, 7.351], [1.327, 1.89, 7.433], [7.32, 10.022, 7.458], [3.053, 7.103, 7.513], [5.636, 4.834, 7.539], [4.32, 11.84, 7.726], [4.258, 0.067, 7.732], [4.087, 3.861, 7.746], [4.595, 8.079, 7.717], [2.853, 6.51, 9.24], [5.903, 5.369, 9.282], [1.22, 2.032, 9.308], [7.568, 9.844, 9.303], [2.103, 4.326, 9.44], [6.744, 7.593, 9.527], [-0.086, 0.004, 9.547], [2.804, 0.248, 9.651], [3.855, 9.116, 9.822], [5.063, 2.973, 9.979], [4.368, 6.021, 10.721], [4.29, 10.981, 10.963], [4.381, 1.124, 10.987], [8.708, 8.909, 13.354], [5.853, 7.346, 13.576], [2.878, 5.659, 13.642], [5.764, 0.55, 12.944], [5.673, 10.685, 12.996], [5.867, 4.058, 13.496], [2.994, 2.357, 13.109], [7.705, 10.748, 14.284], [4.817, 9.092, 14.653], [7.744, 7.38, 14.91], [4.852, 2.256, 14.496], [1.937, 0.58, 14.242], [4.856, 5.675, 14.869], [7.763, 3.962, 14.818], [3.899, 7.441, 16.116], [6.794, 5.642, 16.189], [3.91, 3.849, 16.01], [9.623, 10.864, 15.634], [6.762, 9.204, 15.892], [6.797, 2.14, 15.744], [3.84, 0.519, 15.556]]}}], "notes_on_the_results": {"notes": ["in cell 1 one or more of the contact's atoms have at least four O neighbours, as in their oxide, which the mixed layer's thickness can miss; the barrier is that of this reacted interface", "in cell 1 the two interfaces together hold much more O than the semiconductor's formula gives, as the search could add and remove atoms; a real contact with less O to draw on could have another barrier", "at electron barriers under 0.31 eV the Fermi level is inside r²SCAN's own conduction band, whose electrons may hold the barrier up", "in its cell the two crystals have mixed, so the interface isn't abrupt: the barrier there is that of the mixed layer found, and not of the contact's own crystal and face, and the interface energy includes the heat of that reaction, as far as this thin cell and short search let it go", "the search could add or remove atoms at the chemical potentials given, as if from a reservoir, and the interface energy includes what that gained; had the two crystals been their only source, with pure elements left over, the same cells would give −0.35 J/m², or less if those elements reacted in turn", "the valence edge is the highest level on the k-mesh, without spin–orbit coupling, so the gap and the hole barrier may be a little over this method's converged values"]}, "run_times": ["structure search with the learned potential PET-MAD (184 atoms): 1,006 s on 16 vCPUs (AMD EPYC).", "r²SCAN relaxation (184 atoms): 235 s on 16 vCPUs (Intel Xeon).", "r²SCAN single point (184 atoms): 1,137 s on 16 vCPUs (Intel Xeon)."]}